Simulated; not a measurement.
{"formula": "Ca2Zn(BO3)2", "space_group": "C2/m", "property": "lattice thermal conductivity", "of": {"temperature_K": 300}, "method": {"name": "the phonons' Boltzmann equation by relaxation times, with three-phonon and isotope scattering, and wave-like tunnelling between branches, on forces from r²SCAN", "program": "The DFT code and phono3py 4.13, with our own scripts for the force constants", "known_error": "In our tests near 300 K, some in PBEsol, crystals that were too anharmonic for this method or had imaginary modes came out at 0.3 to 4 times the measured value."}, "notes": ["The crystal is taken as perfectly ordered, and any mixing of its elements on one kind of site, as in a solid solution, would usually lower the conductivity, and greatly if their masses differ widely.", "An element's sites are numbered in the order in which the structure lists them.", "Wavevectors q are in the reciprocal axes of the conventional cell.", "The remaining notes are on the crystal's structure and ground state.", "The gap in r²SCAN is typically 20 to 30% too narrow, by our tests."], "caution": "Some of these results are doubtful; see the notes after them.", "structure": {"cell": {"a": 8.758, "b": 5.039, "c": 5.874, "beta": 117.71}, "sites": [["Ca", "4i", 0.2033, 0, 0.6842], ["Zn", "2a", 0, 0, 0], ["B", "4i", 0.4515, 0, 0.2409], ["O", "4i", 0.2772, 0, 0.1387], ["O", "8j", 0.0449, 0.2658, 0.2912]], "relaxed_in": "r²SCAN", "starting_structure": "a calculated one from the Open Quantum Materials Database"}, "values": {"conductivity_W_per_m_K": null}, "ground_state": {"method": "r²SCAN", "program": "dft", "energy_above_hull_meV_per_atom": 44, "magnetic_order": "none"}, "notes_on_the_results": {"notes": ["The conductivity isn't settled, since the fitted force constants give imaginary phonons, among them a long sound wave of 4i cm⁻¹ at q = (0, 1/9, 0) (in the Brillouin zone of C2/m), moving the atoms mostly along c, with 38% of its kinetic energy on O (25% on O2 and 13% on O1), 30% on Ca and 24% on Zn, which may be the fit's error or a real instability.", "With the imaginary modes simply left out, phono3py gives 2.6 W/(m K) at 300 K, as a mean over directions, with principal values from 2.4 to 2.8. That is by relaxation times and tunnelling, and without four-phonon scattering. It may be far off, and counts as no value. In our test in DFT, five real crystals with modes of up to 110i cm⁻¹ came out at 0.3 to 1.9 times their measured conductivities.", "A separate calculation of its harmonic spectrum, by frozen waves, found no imaginary mode at its own wavevectors."]}, "run_times": {"this_property": ["Drawing of randomly displaced supercells: 1 s on 4 vCPUs (AMD EPYC).", "r²SCAN single point, 116 runs: from 9 s (33 atoms, 2×2×2 k-mesh) to 42 s (44 atoms, 12 k-points) on 4 vCPUs (Intel Xeon), summing to 43 min.", "r²SCAN single point, 16 runs (55 atoms): from 4 s (9 k-points) to 18 s (12 k-points) on 16 vCPUs, summing to 2.1 min.", "r²SCAN DFPT permittivity and Born charges with their ground state (11 atoms, 100 k-points, further k-points of its own for the field's response): 8 s on 16 vCPUs (AMD EPYC).", "phono3py, harmonic phonons, after a fit of force constants to given forces (11 atoms, 810 q-points): 64 s on 16 vCPUs (AMD EPYC).", "phono3py, phonon Boltzmann transport by relaxation times with three-phonon scattering, after a fit of force constants to given forces (11 atoms, 810 q-points): 4.7 min on 16 vCPUs (AMD EPYC).", "Together these used 5.0 vCPU-hours."]}}